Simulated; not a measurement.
{"formula": "Sr12RhAu6", "space_group": "R-3", "property": "Mössbauer parameters", "of": {"nucleus": "197Au"}, "method": {"name": "r²SCAN", "program": "dft", "known_error": "Those of linear gold(I) were 11 to 38% too small, and those of square-planar gold(III) up to 1.9 mm/s off, most of all where the measured one is near zero."}, "notes": ["Spin–orbit coupling is left out, which can move the gradients at and beside Au. In our tests it moved some heavy elements' by next to nothing, and Bi's in Bi₂Se₃ by over half.", "The line was fitted to shifts from −1.47 to +2.45 mm/s, so one outside that range may be further off."], "structure": {"cell": {"a": 13.825, "c": 12.866}, "sites": [["Sr", "18f", 0.0277, 0.2144, 0.3925], ["Sr", "18f", 0.0381, 0.1956, 0.8826], ["Rh", "3a", 0, 0, 0], ["Au", "18f", 0.0445, 0.2649, 0.6451]], "relaxed_in": "r²SCAN", "starting_structure": "a calculated one from the Alexandria database"}, "values": {"sites": {"Au": {"isomer_shift_mm_per_s": null, "quadrupole_splitting_mm_per_s": -1.32, "Vzz_1e21_V_per_m2": -11.6, "asymmetry": 0.68, "Vzz_axis": "at 77° to its shortest bond (to Sr)"}}}, "ground_state": {"method": "r²SCAN", "program": "dft", "energy_above_hull_meV_per_atom": 33, "magnetic_order": "none"}, "notes_on_the_results": {"notes": ["The parameters are for atoms at rest. Velocities are for the γ ray of 77.3 keV. The splitting has the sign of eQVzz, for the ground level's tabulated quadrupole moment Q of +547 mb (Stone, IAEA, INDC(NDS)-0833, 2021).", "At Au the isomer shift comes out as +7.89 mm/s.", "By Löwdin's projections in the DFT code, Au's d orbitals hold 9.70 electrons, and dxy + dx²−y² − (dxz + dyz)/2 − dz² is −0.01, with z along the axis of Vzz. These counts move charge from anions to cations, so they compare only between sites with like neighbours, and to about 0.03 electron. A positive imbalance makes Vzz more positive, but uneven p orbitals, which aren't counted, often outweigh it.", "The isomer shift is against a source in Pt, from the density at the nucleus by a straight line that is fitted to the measured shifts of 12 sites. It misses those by nearly a fifth of their range, so the shift isn't given as a value."]}, "run_times": {"this_property": ["r²SCAN single point with electric field gradients (19 atoms, 7×7×7 k-mesh): 87 s on 16 vCPUs (Intel Xeon).", "r²SCAN single point with electric field gradients on a coarser k-mesh as a check (19 atoms, 162 k-points): 2.0 min on 4 vCPUs (Intel Xeon).", "r²SCAN single point (19 atoms, 162 k-points): 17 s on 16 vCPUs (AMD EPYC).", "Together these used 36 vCPU-minutes."]}}